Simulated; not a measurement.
{"series": "X• + H₂ → X–H + H (X is the site's own atom), at the dangling bond that H133 leaves in a stack of nitrided SiO₂ on Si(110), and in stacks of the same bonding, by the channel's share of Ge", "what_changes": "the channel's share of Ge", "about": "These values are gathered from the members' own records, and the series may have further members that aren't given here. A pair of members is compared in the methods that have both. The methods disagree on it if two put it in opposite orders, each by more than any stated margin, and it's otherwise too close to tell if one is within that margin. Signs are counted likewise. A percentage is null where the mean size is within the margin. Agreement between methods doesn't show that they're right.", "quantities": [{"quantity": "the barrier from the start, in eV", "methods_and_checks": ["Plane-wave PAW DFT, with waves that fade out about a cutoff of 510 eV and end at 561, the one k-point (¼, ¼, ¼) and 0.01 eV of Gaussian smearing. A learned potential proposed each route, and r²SCAN and HSE06 each relaxed its ends and its elastic band, unless a member's note says otherwise. The other hybrids are single points on HSE06's path, and the other functionals on r²SCAN's. Each member has its own lowest route, so the partner atoms can differ, as well as what the series changes. A route has a start and an end. Each is this route's own local minimum, with the reactants or the products side by side, and their lowest form can lie well under it. A site alone was relaxed once from the clean stack's structure, with no search for lower forms. Against 10 measured activation energies of H₂'s reaction with dangling bonds and of the H's loss, with zero-point terms, HSE06 was 0.35 eV off on average (16% of their size). That missed our marks, but beat predicting no change between like cases. The others' mean misses were: HISS 0.36 eV (17%), r²SCAN 0.39 eV (18%). At the Si and Ge of a channel, its barriers counted from H₂ in the gas were on average 0.33 eV too low (21%), and its energies to free an H atom 0.48 eV too high (18%). Some of the measured barriers count from H₂ dissolved in the oxide, which could move that first error by 0.1 eV (6%) either way. Those are all in Si, SiGe, SiC or SiO₂, and no other material's, passivant's or step's energy was checked."], "members": [{"member": "0%: a dangling bond on Si, backed by three O, with Si", "HSE06": 0.46, "HISS": 0.47, "LC-ωPBE": 0.51, "r²SCAN": 0.46, "r²SCAN+rVV10": 0.46, "RPBE": 0.55}, {"member": "25%: a dangling bond on Si, backed by three O, with Si₀.₇₅Ge₀.₂₅", "HSE06": 0.46, "HISS": 0.47, "LC-ωPBE": 0.52, "r²SCAN": 0.46, "r²SCAN+rVV10": 0.46, "RPBE": 0.55}], "agreement": {"margin": 0.05, "all methods": {"on_each_member's_sign": {"agree": 2, "disagree": 0}, "on_each_pair's_order": {"agree": 0, "disagree": 0, "too_close_to_tell": 1}}, "HISS against HSE06": {"on_each_member's_sign": {"agree": 2, "disagree": 0}, "on_each_pair's_order": {"agree": 0, "disagree": 0, "too_close_to_tell": 1}, "mean_difference": 0.01, "mean_absolute_difference_as_percent_of_the_mean_size": 2.2, "mean_absolute_difference_in_changes_between_members_as_percent_of_their_mean_size": null}, "LC-ωPBE against HSE06": {"on_each_member's_sign": {"agree": 2, "disagree": 0}, "on_each_pair's_order": {"agree": 0, "disagree": 0, "too_close_to_tell": 1}, "mean_difference": 0.055, "mean_absolute_difference_as_percent_of_the_mean_size": 12.0, "mean_absolute_difference_in_changes_between_members_as_percent_of_their_mean_size": null}, "r²SCAN against HSE06": {"on_each_member's_sign": {"agree": 2, "disagree": 0}, "on_each_pair's_order": {"agree": 0, "disagree": 0, "too_close_to_tell": 1}, "mean_difference": 0.0, "mean_absolute_difference_as_percent_of_the_mean_size": 0.0, "mean_absolute_difference_in_changes_between_members_as_percent_of_their_mean_size": null}, "r²SCAN+rVV10 against HSE06": {"on_each_member's_sign": {"agree": 2, "disagree": 0}, "on_each_pair's_order": {"agree": 0, "disagree": 0, "too_close_to_tell": 1}, "mean_difference": 0.0, "mean_absolute_difference_as_percent_of_the_mean_size": 0.0, "mean_absolute_difference_in_changes_between_members_as_percent_of_their_mean_size": null}, "RPBE against HSE06": {"on_each_member's_sign": {"agree": 2, "disagree": 0}, "on_each_pair's_order": {"agree": 0, "disagree": 0, "too_close_to_tell": 1}, "mean_difference": 0.09, "mean_absolute_difference_as_percent_of_the_mean_size": 19.6, "mean_absolute_difference_in_changes_between_members_as_percent_of_their_mean_size": null}}}, {"quantity": "the reverse barrier, in eV", "methods_and_checks": ["Plane-wave PAW DFT, with waves that fade out about a cutoff of 510 eV and end at 561, the one k-point (¼, ¼, ¼) and 0.01 eV of Gaussian smearing. A learned potential proposed each route, and r²SCAN and HSE06 each relaxed its ends and its elastic band, unless a member's note says otherwise. The other hybrids are single points on HSE06's path, and the other functionals on r²SCAN's. Each member has its own lowest route, so the partner atoms can differ, as well as what the series changes. A route has a start and an end. Each is this route's own local minimum, with the reactants or the products side by side, and their lowest form can lie well under it. A site alone was relaxed once from the clean stack's structure, with no search for lower forms. Against 10 measured activation energies of H₂'s reaction with dangling bonds and of the H's loss, with zero-point terms, HSE06 was 0.35 eV off on average (16% of their size). That missed our marks, but beat predicting no change between like cases. The others' mean misses were: HISS 0.36 eV (17%), r²SCAN 0.39 eV (18%). At the Si and Ge of a channel, its barriers counted from H₂ in the gas were on average 0.33 eV too low (21%), and its energies to free an H atom 0.48 eV too high (18%). Some of the measured barriers count from H₂ dissolved in the oxide, which could move that first error by 0.1 eV (6%) either way. Those are all in Si, SiGe, SiC or SiO₂, and no other material's, passivant's or step's energy was checked."], "members": [{"member": "0%: a dangling bond on Si, backed by three O, with Si", "HSE06": 0.13, "HISS": 0.21, "LC-ωPBE": 0.24, "r²SCAN": 0.06, "r²SCAN+rVV10": 0.07, "RPBE": 0.02}, {"member": "25%: a dangling bond on Si, backed by three O, with Si₀.₇₅Ge₀.₂₅", "HSE06": 0.13, "HISS": 0.21, "LC-ωPBE": 0.24, "r²SCAN": 0.06, "r²SCAN+rVV10": 0.07, "RPBE": 0.02}], "agreement": {"margin": 0.05, "all methods": {"on_each_member's_sign": {"agree": 0, "disagree": 0, "too_close_to_tell": 2}, "on_each_pair's_order": {"agree": 0, "disagree": 0, "too_close_to_tell": 1}}, "HISS against HSE06": {"on_each_member's_sign": {"agree": 2, "disagree": 0}, "on_each_pair's_order": {"agree": 0, "disagree": 0, "too_close_to_tell": 1}, "mean_difference": 0.08, "mean_absolute_difference_as_percent_of_the_mean_size": 61.5, "mean_absolute_difference_in_changes_between_members_as_percent_of_their_mean_size": null}, "LC-ωPBE against HSE06": {"on_each_member's_sign": {"agree": 2, "disagree": 0}, "on_each_pair's_order": {"agree": 0, "disagree": 0, "too_close_to_tell": 1}, "mean_difference": 0.11, "mean_absolute_difference_as_percent_of_the_mean_size": 84.6, "mean_absolute_difference_in_changes_between_members_as_percent_of_their_mean_size": null}, "r²SCAN against HSE06": {"on_each_member's_sign": {"agree": 2, "disagree": 0}, "on_each_pair's_order": {"agree": 0, "disagree": 0, "too_close_to_tell": 1}, "mean_difference": -0.07, "mean_absolute_difference_as_percent_of_the_mean_size": 53.8, "mean_absolute_difference_in_changes_between_members_as_percent_of_their_mean_size": null}, "r²SCAN+rVV10 against HSE06": {"on_each_member's_sign": {"agree": 2, "disagree": 0}, "on_each_pair's_order": {"agree": 0, "disagree": 0, "too_close_to_tell": 1}, "mean_difference": -0.06, "mean_absolute_difference_as_percent_of_the_mean_size": 46.2, "mean_absolute_difference_in_changes_between_members_as_percent_of_their_mean_size": null}, "RPBE against HSE06": {"on_each_member's_sign": {"agree": 0, "disagree": 0, "too_close_to_tell": 2}, "on_each_pair's_order": {"agree": 0, "disagree": 0, "too_close_to_tell": 1}, "mean_difference": -0.11, "mean_absolute_difference_as_percent_of_the_mean_size": 84.6, "mean_absolute_difference_in_changes_between_members_as_percent_of_their_mean_size": null}}}, {"quantity": "the reaction energy, in eV", "methods_and_checks": ["Plane-wave PAW DFT, with waves that fade out about a cutoff of 510 eV and end at 561, the one k-point (¼, ¼, ¼) and 0.01 eV of Gaussian smearing. A learned potential proposed each route, and r²SCAN and HSE06 each relaxed its ends and its elastic band, unless a member's note says otherwise. The other hybrids are single points on HSE06's path, and the other functionals on r²SCAN's. Each member has its own lowest route, so the partner atoms can differ, as well as what the series changes. A route has a start and an end. Each is this route's own local minimum, with the reactants or the products side by side, and their lowest form can lie well under it. A site alone was relaxed once from the clean stack's structure, with no search for lower forms. Against 10 measured activation energies of H₂'s reaction with dangling bonds and of the H's loss, with zero-point terms, HSE06 was 0.35 eV off on average (16% of their size). That missed our marks, but beat predicting no change between like cases. The others' mean misses were: HISS 0.36 eV (17%), r²SCAN 0.39 eV (18%). At the Si and Ge of a channel, its barriers counted from H₂ in the gas were on average 0.33 eV too low (21%), and its energies to free an H atom 0.48 eV too high (18%). Some of the measured barriers count from H₂ dissolved in the oxide, which could move that first error by 0.1 eV (6%) either way. Those are all in Si, SiGe, SiC or SiO₂, and no other material's, passivant's or step's energy was checked."], "members": [{"member": "0%: a dangling bond on Si, backed by three O, with Si", "HSE06": 0.33, "HISS": 0.25, "LC-ωPBE": 0.28, "r²SCAN": 0.4, "r²SCAN+rVV10": 0.39, "RPBE": 0.53}, {"member": "25%: a dangling bond on Si, backed by three O, with Si₀.₇₅Ge₀.₂₅", "HSE06": 0.33, "HISS": 0.25, "LC-ωPBE": 0.28, "r²SCAN": 0.4, "r²SCAN+rVV10": 0.39, "RPBE": 0.53}], "agreement": {"margin": 0.05, "all methods": {"on_each_member's_sign": {"agree": 2, "disagree": 0}, "on_each_pair's_order": {"agree": 0, "disagree": 0, "too_close_to_tell": 1}}, "HISS against HSE06": {"on_each_member's_sign": {"agree": 2, "disagree": 0}, "on_each_pair's_order": {"agree": 0, "disagree": 0, "too_close_to_tell": 1}, "mean_difference": -0.08, "mean_absolute_difference_as_percent_of_the_mean_size": 24.2, "mean_absolute_difference_in_changes_between_members_as_percent_of_their_mean_size": null}, "LC-ωPBE against HSE06": {"on_each_member's_sign": {"agree": 2, "disagree": 0}, "on_each_pair's_order": {"agree": 0, "disagree": 0, "too_close_to_tell": 1}, "mean_difference": -0.05, "mean_absolute_difference_as_percent_of_the_mean_size": 15.2, "mean_absolute_difference_in_changes_between_members_as_percent_of_their_mean_size": null}, "r²SCAN against HSE06": {"on_each_member's_sign": {"agree": 2, "disagree": 0}, "on_each_pair's_order": {"agree": 0, "disagree": 0, "too_close_to_tell": 1}, "mean_difference": 0.07, "mean_absolute_difference_as_percent_of_the_mean_size": 21.2, "mean_absolute_difference_in_changes_between_members_as_percent_of_their_mean_size": null}, "r²SCAN+rVV10 against HSE06": {"on_each_member's_sign": {"agree": 2, "disagree": 0}, "on_each_pair's_order": {"agree": 0, "disagree": 0, "too_close_to_tell": 1}, "mean_difference": 0.06, "mean_absolute_difference_as_percent_of_the_mean_size": 18.2, "mean_absolute_difference_in_changes_between_members_as_percent_of_their_mean_size": null}, "RPBE against HSE06": {"on_each_member's_sign": {"agree": 2, "disagree": 0}, "on_each_pair's_order": {"agree": 0, "disagree": 0, "too_close_to_tell": 1}, "mean_difference": 0.2, "mean_absolute_difference_as_percent_of_the_mean_size": 60.6, "mean_absolute_difference_in_changes_between_members_as_percent_of_their_mean_size": null}}}, {"quantity": "the top's height over the separated reactants, with the site neutral, any molecule in the gas and any carrier at the band edge of the material that each member names, in eV", "methods_and_checks": ["Plane-wave PAW DFT, with waves that fade out about a cutoff of 510 eV and end at 561, the one k-point (¼, ¼, ¼) and 0.01 eV of Gaussian smearing. A learned potential proposed each route, and r²SCAN and HSE06 each relaxed its ends and its elastic band, unless a member's note says otherwise. The other hybrids are single points on HSE06's path, and the other functionals on r²SCAN's. Each member has its own lowest route, so the partner atoms can differ, as well as what the series changes. A route has a start and an end. Each is this route's own local minimum, with the reactants or the products side by side, and their lowest form can lie well under it. A site alone was relaxed once from the clean stack's structure, with no search for lower forms. Against 10 measured activation energies of H₂'s reaction with dangling bonds and of the H's loss, with zero-point terms, HSE06 was 0.35 eV off on average (16% of their size). That missed our marks, but beat predicting no change between like cases. The others' mean misses were: HISS 0.36 eV (17%), r²SCAN 0.39 eV (18%). At the Si and Ge of a channel, its barriers counted from H₂ in the gas were on average 0.33 eV too low (21%), and its energies to free an H atom 0.48 eV too high (18%). Some of the measured barriers count from H₂ dissolved in the oxide, which could move that first error by 0.1 eV (6%) either way. Those are all in Si, SiGe, SiC or SiO₂, and no other material's, passivant's or step's energy was checked."], "members": [{"member": "0%: a dangling bond on Si, backed by three O, with Si", "HSE06": 0.49, "HISS": 0.48, "LC-ωPBE": 0.56, "r²SCAN": 0.44, "r²SCAN+rVV10": 0.35, "RPBE": 0.7}, {"member": "25%: a dangling bond on Si, backed by three O, with Si₀.₇₅Ge₀.₂₅", "HSE06": 0.49, "HISS": 0.48, "LC-ωPBE": 0.56, "r²SCAN": 0.44, "r²SCAN+rVV10": 0.35, "RPBE": 0.7}], "agreement": {"margin": 0.05, "all methods": {"on_each_member's_sign": {"agree": 2, "disagree": 0}, "on_each_pair's_order": {"agree": 0, "disagree": 0, "too_close_to_tell": 1}}, "HISS against HSE06": {"on_each_member's_sign": {"agree": 2, "disagree": 0}, "on_each_pair's_order": {"agree": 0, "disagree": 0, "too_close_to_tell": 1}, "mean_difference": -0.01, "mean_absolute_difference_as_percent_of_the_mean_size": 2.0, "mean_absolute_difference_in_changes_between_members_as_percent_of_their_mean_size": null}, "LC-ωPBE against HSE06": {"on_each_member's_sign": {"agree": 2, "disagree": 0}, "on_each_pair's_order": {"agree": 0, "disagree": 0, "too_close_to_tell": 1}, "mean_difference": 0.07, "mean_absolute_difference_as_percent_of_the_mean_size": 14.3, "mean_absolute_difference_in_changes_between_members_as_percent_of_their_mean_size": null}, "r²SCAN against HSE06": {"on_each_member's_sign": {"agree": 2, "disagree": 0}, "on_each_pair's_order": {"agree": 0, "disagree": 0, "too_close_to_tell": 1}, "mean_difference": -0.05, "mean_absolute_difference_as_percent_of_the_mean_size": 10.2, "mean_absolute_difference_in_changes_between_members_as_percent_of_their_mean_size": null}, "r²SCAN+rVV10 against HSE06": {"on_each_member's_sign": {"agree": 2, "disagree": 0}, "on_each_pair's_order": {"agree": 0, "disagree": 0, "too_close_to_tell": 1}, "mean_difference": -0.14, "mean_absolute_difference_as_percent_of_the_mean_size": 28.6, "mean_absolute_difference_in_changes_between_members_as_percent_of_their_mean_size": null}, "RPBE against HSE06": {"on_each_member's_sign": {"agree": 2, "disagree": 0}, "on_each_pair's_order": {"agree": 0, "disagree": 0, "too_close_to_tell": 1}, "mean_difference": 0.21, "mean_absolute_difference_as_percent_of_the_mean_size": 42.9, "mean_absolute_difference_in_changes_between_members_as_percent_of_their_mean_size": null}}}, {"quantity": "the reaction energy between the separated reactants and products, in eV", "methods_and_checks": ["Plane-wave PAW DFT, with waves that fade out about a cutoff of 510 eV and end at 561, the one k-point (¼, ¼, ¼) and 0.01 eV of Gaussian smearing. A learned potential proposed each route, and r²SCAN and HSE06 each relaxed its ends and its elastic band, unless a member's note says otherwise. The other hybrids are single points on HSE06's path, and the other functionals on r²SCAN's. Each member has its own lowest route, so the partner atoms can differ, as well as what the series changes. A route has a start and an end. Each is this route's own local minimum, with the reactants or the products side by side, and their lowest form can lie well under it. A site alone was relaxed once from the clean stack's structure, with no search for lower forms. Against 10 measured activation energies of H₂'s reaction with dangling bonds and of the H's loss, with zero-point terms, HSE06 was 0.35 eV off on average (16% of their size). That missed our marks, but beat predicting no change between like cases. The others' mean misses were: HISS 0.36 eV (17%), r²SCAN 0.39 eV (18%). At the Si and Ge of a channel, its barriers counted from H₂ in the gas were on average 0.33 eV too low (21%), and its energies to free an H atom 0.48 eV too high (18%). Some of the measured barriers count from H₂ dissolved in the oxide, which could move that first error by 0.1 eV (6%) either way. Those are all in Si, SiGe, SiC or SiO₂, and no other material's, passivant's or step's energy was checked."], "members": [{"member": "0%: a dangling bond on Si, backed by three O, with Si", "HSE06": 0.32, "HISS": 0.24, "LC-ωPBE": 0.28, "r²SCAN": 0.45, "r²SCAN+rVV10": 0.43, "RPBE": 0.55}, {"member": "25%: a dangling bond on Si, backed by three O, with Si₀.₇₅Ge₀.₂₅", "HSE06": 0.32, "HISS": 0.24, "LC-ωPBE": 0.28, "r²SCAN": 0.45, "r²SCAN+rVV10": 0.43, "RPBE": 0.55}], "agreement": {"margin": 0.05, "all methods": {"on_each_member's_sign": {"agree": 2, "disagree": 0}, "on_each_pair's_order": {"agree": 0, "disagree": 0, "too_close_to_tell": 1}}, "HISS against HSE06": {"on_each_member's_sign": {"agree": 2, "disagree": 0}, "on_each_pair's_order": {"agree": 0, "disagree": 0, "too_close_to_tell": 1}, "mean_difference": -0.08, "mean_absolute_difference_as_percent_of_the_mean_size": 25.0, "mean_absolute_difference_in_changes_between_members_as_percent_of_their_mean_size": null}, "LC-ωPBE against HSE06": {"on_each_member's_sign": {"agree": 2, "disagree": 0}, "on_each_pair's_order": {"agree": 0, "disagree": 0, "too_close_to_tell": 1}, "mean_difference": -0.04, "mean_absolute_difference_as_percent_of_the_mean_size": 12.5, "mean_absolute_difference_in_changes_between_members_as_percent_of_their_mean_size": null}, "r²SCAN against HSE06": {"on_each_member's_sign": {"agree": 2, "disagree": 0}, "on_each_pair's_order": {"agree": 0, "disagree": 0, "too_close_to_tell": 1}, "mean_difference": 0.13, "mean_absolute_difference_as_percent_of_the_mean_size": 40.6, "mean_absolute_difference_in_changes_between_members_as_percent_of_their_mean_size": null}, "r²SCAN+rVV10 against HSE06": {"on_each_member's_sign": {"agree": 2, "disagree": 0}, "on_each_pair's_order": {"agree": 0, "disagree": 0, "too_close_to_tell": 1}, "mean_difference": 0.11, "mean_absolute_difference_as_percent_of_the_mean_size": 34.4, "mean_absolute_difference_in_changes_between_members_as_percent_of_their_mean_size": null}, "RPBE against HSE06": {"on_each_member's_sign": {"agree": 2, "disagree": 0}, "on_each_pair's_order": {"agree": 0, "disagree": 0, "too_close_to_tell": 1}, "mean_difference": 0.23, "mean_absolute_difference_as_percent_of_the_mean_size": 71.9, "mean_absolute_difference_in_changes_between_members_as_percent_of_their_mean_size": null}}}]}